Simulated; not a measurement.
{"formula": "SrI2", "space_group": "Pnma", "property": "spin–orbit splittings at the band edges", "method": {"name": "r²SCAN with spin–orbit coupling", "program": "dft", "known_error": "In our tests on 11 semiconductors with no atom heavier than tellurium, r²SCAN's split-off energies were typically 5% under the measured ones (in Carrier and Wei, arXiv:cond-mat/0403409), while its gaps are usually too narrow, and its spin splittings have had only one test against measurement (Sakano et al., arXiv:1205.3005)."}, "notes": ["The bands, and so the gap, were made self-consistent with spin–orbit coupling, with no atom moved.", "The crystal has an inversion, which with time reversal keeps every level twofold, so no band's spins are split.", "The remaining notes are on the crystal's structure and ground state.", "The gap of a halide in r²SCAN+rVV10 is typically 25 to 35% too narrow, by our tests.", "With spin–orbit coupling a gap in r²SCAN+rVV10 is usually too narrow, so it needn't be nearer the real one than the gap without."], "values": {"r²SCAN_gap_without_the_coupling_eV": 4.2, "r²SCAN_gap_with_the_coupling_eV": 3.99, "valence_top_at": "Γ", "conduction_bottom_at": "Γ", "valence_spin_splitting_meV": 0, "valence_spin_splitting_coefficient_α_eV_Å": 0, "conduction_spin_splitting_meV": 0, "conduction_spin_splitting_coefficient_α_eV_Å": 0}, "structure": {"cell": {"a": 12.339, "b": 4.886, "c": 8.42}, "sites": [["Sr", "4c", 0.1712, 0.25, 0.13], ["I", "4c", 0.3808, 0.25, 0.8816], ["I", "4c", 0.3931, 0.25, 0.3726]], "relaxed_in": "r²SCAN+rVV10", "starting_structure": "a measured one from the Crystallography Open Database"}, "ground_state": {"method": "r²SCAN+rVV10", "program": "dft", "energy_above_hull_meV_per_atom": 0, "magnetic_order": "none"}, "notes_on_the_results": {"notes": ["Without the coupling, neither edge is a threefold level that lies clear of the other bands, so no split-off energy is given."]}, "run_times": {"this_property": ["r²SCAN single point, 2 runs (12 atoms): 16 s (24 k-points) and 31 s (96 k-points) on 4 vCPUs (AMD EPYC).", "r²SCAN single point with band energies (12 atoms, 24 k-points, bands at 54 k-points): 13 s on 16 vCPUs (AMD EPYC).", "r²SCAN single point with band energies (12 atoms, 24 k-points, bands at 4 k-points): 15 s on 4 vCPUs (AMD EPYC).", "r²SCAN+SOC single point with band energies (12 atoms, 24 k-points, with a search for the band edges over many further k-points): 28 s on 16 vCPUs (AMD EPYC).", "Together these used 15 vCPU-minutes."]}}